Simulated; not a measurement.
{"formula": "K2SrP4O12", "space_group": "I-4", "property": "point defect", "of": {"defect": "La on Sr's site"}, "method": {"name": "DD-RSH-CAM supercell at one k-point, with the atoms held where r²SCAN left them after a search in PBEsol, and corrected for its size", "program": "VASP 6.6.1, with our DFT code for the band gap and the permittivities, and pydefect 0.10.1 for the correction", "known_error": "Seventeen donors' levels were 0.19 eV from measured ones on average, but the six deeper than 0.1 eV were 0.4 off and the worst 1.7."}, "notes": ["Charges from +1 to −1 were calculated, in a supercell of 76 atoms whose images lie 10.5 Å apart. There, at one k-point, VASP relaxed eight defect structures with PBEsol, and then, with r²SCAN, the best at each charge that the defect held. A relaxation stops, often at its first step in the second functional, once it is predicted to gain under 4 meV more in the first or 8 meV in the second, and that gain is counted. One that runs out of steps may have up to 50 meV left. The size correction (after Kumagai and Oba) uses a static permittivity of 5.5 to 6.1 by axis.", "Where La has a partly filled d or f shell, its levels are less sure, since its structures and spins are r²SCAN's, and a hybrid too can misplace such a shell.", "Only the nearest neighbours are listed, so longer bonds may be left out.", "In our tests on nine oxides of Zn, Cd or main-group metals, DD-RSH-CAM's gap was always wider than the measured one, by 0.7 eV on average. So this gap may be too wide, and levels may lie nearer one edge or both than is given.", "The remaining notes are on the crystal's structure and ground state.", "The gap in r²SCAN is typically 20 to 30% too narrow, by our tests."], "caution": "Some of these results are doubtful; see the notes after them.", "values": {"host_band_gap_eV": 10.71, "stable_charges": null, "transition_levels": [{"charges": "+1/0", "above_valence_band_eV": null, "below_conduction_band_eV": null}]}, "structure": {"cell": {"a": 7.441, "c": 10.164}, "sites": [["K", "4e", 0, 0, 0.1737], ["Sr", "2c", 0, 0.5, 0.25], ["P", "8g", 0.1586, 0.2193, 0.5338], ["O", "8g", 0.0535, 0.8045, 0.5651], ["O", "8g", 0.1134, 0.6926, 0.0415], ["O", "8g", 0.1887, 0.7521, 0.3369]], "relaxed_in": "r²SCAN", "starting_structure": "a measured one from the Crystallography Open Database"}, "ground_state": {"method": "r²SCAN", "program": "our DFT code", "energy_above_hull_meV_per_atom": 0, "magnetic_order": "none"}, "notes_on_the_results": {"notes": ["VASP then ran DD-RSH-CAM on two of the defect's structures and on the perfect cell, with the atoms held. Those are the states that were stable in r²SCAN or might become so, and the hybrid hasn't tested any other charge. The valence-band top is the perfect cell's highest level, moved by r²SCAN's step from its k-point to the true top, and the gap of 10.7 eV is DD-RSH-CAM's by our DFT code. DD-RSH-CAM's share of exact exchange falls from 100% at short range to 43% at long range, which is the inverse of the crystal's electronic permittivity, and is half way between at 0.3 Å.", "The study in r²SCAN has these doubts. At a charge of 0 the electron settles on La, whose empty 4f levels r²SCAN puts too low, so that charge's energy and levels aren't settled. The hybrid ran only on its structures, so a level beside a charge of 0 isn't settled here either.", "As the Fermi level rises through the gap, the defect's charge seems to go from +1 to 0. (+1/0) isn't settled, and came out 9.61 eV above the valence-band top and 1.10 eV below the conduction-band bottom. No negative state was found to be stable in the gap (but no starting structure put a second electron into the first one's distortion).", "Counting from the valence-band top, the study from r²SCAN's energies, in HSE06's gap of 7.6 eV, has (+1/0) at 5.24 eV. That puts (+1/0) 2.40 eV below HSE06's conduction-band bottom. Not all of that study's levels are settled.", "At a charge of +1, it has 8 O at 2.44 to 2.58 Å, where Sr had 8 O at 2.50 to 2.69 Å. At a charge of 0, with one unpaired electron and 88% of the atoms' spin on one La, it has 8 O at 2.60 to 2.78 Å, where Sr had 8 O at 2.50 to 2.69 Å.", "The study in r²SCAN traps an electron 2.40 eV from the conduction-band bottom, at a charge of 0. Methods can differ by half an eV or more on such a carrier, even on one structure."]}, "run_times": {"this_property": ["Our DFT code, r²SCAN DFPT permittivity and Born charges with their ground state (19 atoms, 45 k-points): 67 s on 16 vCPUs (AMD EPYC).", "Our DFT code, RPA@r²SCAN dielectric matrix at one q-point with its ground state (19 atoms, 4 k-points, 1,174 empty bands, 150 eV screening cutoff): 48 s on 16 vCPUs (AMD EPYC).", "Our DFT code, DD-RSH-CAM single point (19 atoms, 16 k-points): 18 s on 16 vCPUs (AMD EPYC).", "Our DFT code, DD-RSH-CAM's screened stand-in single point with band energies (19 atoms, 16 k-points, bands at 1 k-point): 22 s on 16 vCPUs (AMD EPYC).", "Our DFT code, r²SCAN single point (19 atoms, 45 k-points): 7 s on 4 vCPUs (Intel Xeon).", "Our DFT code, HSE06 single point with band energies (19 atoms, 16 k-points, bands at 1 k-point): 42 s on 16 vCPUs (Intel Xeon).", "Our DFT code, r²SCAN single point with band energies (19 atoms, 4×4×4 k-mesh, bands at 4 k-points): 13 s on 4 vCPUs (Intel Xeon).", "Our DFT code, r²SCAN DFPT Γ-point phonons, permittivity and Born charges with their ground state (19 atoms, 45 k-points): 7.2 min on 16 vCPUs (Intel Xeon).", "pydefect, finite-size charge corrections, 16 runs: 2 to 4 s each on 4 vCPUs (AMD EPYC), summing to 46 s.", "Its runs, timed or not, include those on the perfect crystal, and the semilocal search for the defect's structures."]}}